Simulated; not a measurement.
{"formula": "Nb3MoGa2C2", "space_group": "P3m1", "property": "electric field gradients and quadrupole couplings", "method": {"name": "r²SCAN", "program": "dft", "known_error": "In our tests on 74 crystals, 83 quadrupole couplings of various elements lay typically 10% from the measured ones, and within 25% four times in five, though small ones can be far off."}, "notes": ["The gradients are for atoms at rest. Vzz is the tensor's principal value of largest size. A coupling is the size of eQVzz/h, for the isotope's tabulated quadrupole moment Q (Stone, IAEA, INDC(NDS)-0833, 2021). A site's number counts its element's sites in the structure's order."], "values": {"sites": {"Nb1": {"Vzz_1e21_V_per_m2": 2.37, "asymmetry": 0.0, "isotope": "93Nb", "quadrupole_coupling_size_MHz": 18.3, "highest_NQR_line_MHz": 3.05}, "Nb2": {"Vzz_1e21_V_per_m2": 3.35, "asymmetry": 0.0, "isotope": "93Nb", "quadrupole_coupling_size_MHz": 25.9, "highest_NQR_line_MHz": 4.32}, "Nb3": {"Vzz_1e21_V_per_m2": 4.19, "asymmetry": 0.0, "isotope": "93Nb", "quadrupole_coupling_size_MHz": 32.5, "highest_NQR_line_MHz": 5.41}, "Mo": {"Vzz_1e21_V_per_m2": -1.14, "asymmetry": 0.0, "isotope": "95Mo", "quadrupole_coupling_size_MHz": 0.609, "highest_NQR_line_MHz": 0.183}, "Ga1": {"Vzz_1e21_V_per_m2": -12.9, "asymmetry": 0.0, "Vzz_axis": "along c", "isotope": "69Ga", "quadrupole_coupling_size_MHz": 53.4, "highest_NQR_line_MHz": 26.7}, "Ga2": {"Vzz_1e21_V_per_m2": -13.1, "asymmetry": 0.0, "Vzz_axis": "along c", "isotope": "69Ga", "quadrupole_coupling_size_MHz": 54.3, "highest_NQR_line_MHz": 27.1}, "C1": {"Vzz_1e21_V_per_m2": 0.08, "asymmetry": 0.0}, "C2": {"Vzz_1e21_V_per_m2": -0.07, "asymmetry": 0.0}}}, "structure": {"cell": {"a": 3.13, "c": 13.32}, "sites": [["Nb", "1a", 0, 0, 0], ["Nb", "1a", 0, 0, 0.3244], ["Nb", "1b", "1/3", "2/3", 0.5082], ["Mo", "1b", "1/3", "2/3", 0.8242], ["Ga", "1a", 0, 0, 0.67], ["Ga", "1b", "1/3", "2/3", 0.1624], ["C", "1c", "2/3", "1/3", 0.4162], ["C", "1c", "2/3", "1/3", 0.9075]], "relaxed_in": "r²SCAN", "starting_structure": "a calculated one from the Open Quantum Materials Database"}, "ground_state": {"method": "r²SCAN", "program": "dft", "energy_above_hull_meV_per_atom": 40, "magnetic_order": "none"}, "notes_on_the_results": {"notes": ["By Löwdin's projections, Ga1's p orbital along the axis of Vzz holds 0.96 electrons, and the two across it 0.64 each on average; Ga2's p orbital along the axis of Vzz holds 0.97 electrons, and the two across it 0.64 each on average. These counts move charge from anions to cations, so they compare only between sites with like neighbours, and to about 0.03 electron. In our tests such counts followed large changes of a gradient, but not always those of about 10%.", "At Nb1, Nb2, Nb3, Mo, C1 and C2, a coarser mesh of k-points may change the gradient by up to a quarter, or by 0.04 × 10²¹ V/m² where it is small."]}, "run_times": {"this_property": ["r²SCAN single point with electric field gradients, 2 runs (8 atoms): 11 s (2,000 k-points) and 38 s (4,500 k-points) on 16 vCPUs (AMD EPYC).", "r²SCAN single point (8 atoms, 972 k-points): 25 s on 4 vCPUs (AMD EPYC).", "Together these used 15 vCPU-minutes."]}}